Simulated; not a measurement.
{"formula": "CaTiIr2Al", "space_group": "I-4m2", "property": "electric field gradients and quadrupole couplings", "method": {"name": "r²SCAN", "program": "dft", "known_error": "These runs use's own PAW data, which differ from the ground state's."}, "notes": ["The gradients are for atoms at rest. Vzz is the tensor's principal value of largest size. A coupling is the size of eQVzz/h, for the isotope's tabulated quadrupole moment Q (Stone, IAEA, INDC(NDS)-0833, 2021).", "Spin–orbit coupling is left out, which can move the gradients at and beside Ir. In our tests it moved some heavy elements' by next to nothing, and Bi's in Bi₂Se₃ by over half."], "caution": "Some of these results are doubtful; see the notes after them.", "values": {"sites": {"Ca": {"Vzz_1e21_V_per_m2": 2.65, "asymmetry": 0.0, "isotope": "43Ca", "quadrupole_coupling_size_MHz": 2.61, "highest_NQR_line_MHz": 0.56}, "Ti": {"Vzz_1e21_V_per_m2": 1.96, "asymmetry": 0.0, "isotope": "49Ti", "quadrupole_coupling_size_MHz": 11.7, "highest_NQR_line_MHz": 2.51}, "Ir": {"Vzz_1e21_V_per_m2": -22.3, "asymmetry": 0.71, "Vzz_axis": "along c (towards a neighbouring Ir)", "isotope": "191Ir", "quadrupole_coupling_size_MHz": 439, "highest_NQR_line_MHz": 237}, "Al": {"Vzz_1e21_V_per_m2": 0.77, "asymmetry": 0.0, "isotope": "27Al", "quadrupole_coupling_size_MHz": 2.72, "highest_NQR_line_MHz": 0.815}}}, "structure": {"cell": {"a": 4.097, "c": 11.091}, "sites": [["Ca", "2a", 0, 0, 0], ["Ti", "2c", 0, 0.5, 0.25], ["Ir", "4e", 0, 0, 0.3841], ["Al", "2d", 0, 0.5, 0.75]], "relaxed_in": "r²SCAN", "starting_structure": "a calculated one from the Alexandria database"}, "ground_state": {"method": "r²SCAN", "program": "dft", "energy_above_hull_meV_per_atom": 25, "magnetic_order": "none"}, "notes_on_the_results": {"notes": ["By Löwdin's projections in the DFT code, Ir's d orbitals hold 8.17 electrons, and dxy + dx²−y² − (dxz + dyz)/2 − dz² is +0.17, with z along the axis of Vzz. These counts move charge from anions to cations, so they compare only between sites with like neighbours, and to about 0.03 electron. A positive imbalance makes Vzz more positive, but uneven p orbitals, which aren't counted, often outweigh it.", "The gradient at Ir is less sure than the known error says.", "At Ca, Ti and Al, a coarser mesh of k-points may change the gradient by up to a quarter, or by 0.04 × 10²¹ V/m² where it is small."]}, "run_times": {"this_property": ["r²SCAN single point with electric field gradients (5 atoms, 4,000 k-points): 75 s on 4 vCPUs (Intel Xeon).", "r²SCAN single point with electric field gradients on a coarser k-mesh as a check (5 atoms, 2,048 k-points): 18 s on 4 vCPUs (Intel Xeon).", "r²SCAN single point (5 atoms, 864 k-points): 11 s on 4 vCPUs (AMD EPYC).", "Together these used 6.9 vCPU-minutes."]}}